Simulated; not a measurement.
{"formula": "Ga5P3Se3", "space_group": "Pmm2", "property": "point defect", "of": {"defect": "Se on Ga's site", "site": ["Ga", "2h", 0.5, 0.1632, 0.4969]}, "method": {"name": "HSE06 supercell at one k-point, with the atoms held where r²SCAN left them after a search in PBEsol, and corrected for its size", "program": "VASP 6.6.1, with our DFT code for the band gap and the permittivities, and pydefect 0.10.1 for the correction"}, "notes": ["VASP then ran HSE06 on six of the defect's structures and on the perfect cell, with the atoms held. Those are the states that were stable in r²SCAN or might become so, and the hybrid hasn't tested any other charge. The valence-band top is the perfect cell's highest level, moved by r²SCAN's step from its k-point to the true top, and the gap of 1.6 eV is HSE06's by our DFT code.", "Only the nearest neighbours are listed, so longer bonds may be left out."], "caution": "Some of these results are doubtful; see the notes after them.", "structure": {"cell": {"a": 3.86, "b": 11.578, "c": 5.509}, "sites": [["Ga", "1a", 0, 0, 0], ["Ga", "2g", 0, 0.3365, 0.0084], ["Ga", "2h", 0.5, 0.1632, 0.4969], ["P", "1c", 0.5, 0, 0.7516], ["P", "2g", 0, 0.1667, 0.2493], ["Se", "1b", 0, 0.5, 0.2591], ["Se", "2h", 0.5, 0.3412, 0.7306]], "relaxed_in": "r²SCAN", "starting_structure": "a calculated one, made by putting other elements into a structure from the Materials Project or the Crystallography Open Database and relaxing it with the learned potential PET-OMat"}, "values": {"host_band_gap_eV": 1.59, "stable_charges": [1, 0, -1], "further_charges_may_be_stable": true, "transition_levels": [{"charges": "+1/0", "above_valence_band_eV": 0.18, "below_conduction_band_eV": 1.41}, {"charges": "0/-1", "above_valence_band_eV": 0.35, "below_conduction_band_eV": 1.24}]}, "ground_state": {"method": "r²SCAN", "program": "our DFT code", "energy_above_hull_meV_per_atom": 6, "magnetic_order": "none"}, "notes_on_the_results": {"notes": ["Charges from +3 to −3 were calculated, in a supercell of 55 atoms whose images lie 9.5 Å apart. There, at one mean-value k-point, away from Γ, VASP relaxed 29 defect structures with PBEsol, and then, with r²SCAN, the best at each charge that the defect held. A relaxation stops, often at its first step in the second functional, once it is predicted to gain under 4 meV more in the first or 8 meV in the second, and that gain is counted. One that runs out of steps may have up to 50 meV left. The size correction (after Kumagai and Oba) uses a static permittivity of 10.4 to 11.9 by axis. Of three sites it is on the one that is lowest at a charge of +3, by 0.34 and 0.42 eV in PBEsol. Its other charges were started only there, and on another site its levels may differ.", "As the Fermi level rises through the gap, the defect's charge seems to go from +1 to 0, then −1. (+1/0) lies 0.18 eV above the valence-band top and 1.41 eV below the conduction-band bottom. (0/−1) lies 0.35 eV above the valence-band top and 1.24 eV below the conduction-band bottom.", "Counting from the valence-band top, the study from r²SCAN's energies, in the same gap, has (+1/0) at 0.13 eV; (0/−1) at 0.34 eV; (−1/−3) at 1.54 eV.", "At a charge of +1, it has 3 P at 2.44 to 2.49 Å and 1 Se at 2.85 Å, where Ga had 3 P at 2.36 Å and 1 Se at 2.43 Å. At a charge of 0, with one unpaired electron and 81% of the atoms' spin on two Se and three P, it has 3 P at 2.47 Å and 1 Se at 3.07 Å, where Ga had 3 P at 2.36 Å and 1 Se at 2.43 Å, and lies 0.3 Å off the site. At a charge of −1, it has 3 P at 2.42 to 2.50 Å, where Ga had 3 P at 2.36 Å and 1 Se at 2.43 Å (of which 1 Se is now 3.25 Å away), and lies 0.7 Å off the site.", "The study in r²SCAN has these doubts, which the hybrid hasn't tested. A separate search, for the crystal's doping limits, found this defect lower, with a formation energy at the valence-band top of 2.54 eV at a charge of +1, though perhaps on another site. So a stable charge or a level may be missing or wrong here.", "The charge 0 is stable by only 0.08 eV, which is within this method's error, so it may not be stable at all.", "The remaining notes are on the crystal's structure and ground state.", "At its size, the gap in r²SCAN is typically 20 to 40% too narrow, by our tests, and can be under half the real one."], "on_the_method": {"known_error": "This sort of defect wasn't checked systematically, but donors' levels deeper than 0.1 eV were 0.3 eV from measured ones on average, and anion vacancies' 0.5 eV."}}, "run_times": {"this_property": ["Our DFT code, r²SCAN single point (11 atoms, 32 k-points): 10 s on 4 vCPUs (AMD EPYC).", "Our DFT code, HSE06 single point with band energies (11 atoms, 64 k-points, bands at 4 k-points): 1.8 min on 16 vCPUs (AMD EPYC).", "Our DFT code, r²SCAN single point with band energies (11 atoms, 72 k-points, bands at 4 k-points): 13 s on 4 vCPUs (AMD EPYC).", "Our DFT code, r²SCAN DFPT Γ-point phonons, permittivity and Born charges with their ground state (11 atoms, 100 k-points, 384-point k-mesh for the density and further k-points of its own for the field's response): 87 s on 16 vCPUs (AMD EPYC).", "pydefect, finite-size charge corrections, 42 runs: 2 to 4 s each on 4 vCPUs (AMD EPYC), summing to 1.7 min.", "Its runs, timed or not, include those on the perfect crystal, and the semilocal search for the defect's structures."]}}